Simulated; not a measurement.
{"formula": "HgCd2SeS2", "space_group": "Cmc2_1", "property": "point defect", "of": {"defect": "Cd vacancy"}, "method": {"name": "HSE06 supercell at one k-point, with the atoms held where r²SCAN+rVV10 left them after a search in PBEsol, and corrected for its size", "program": "VASP 6.6.1, with our DFT code for the band gap and the permittivities, and pydefect 0.10.1 for the correction"}, "notes": ["Charges from +4 to −2 were calculated, in a supercell of 48 atoms whose images lie 10.0 Å apart. There, at one mean-value k-point, away from Γ, VASP relaxed 42 defect structures with PBEsol, and then, with r²SCAN+rVV10, the best at each charge that the defect held. A relaxation stops, often at its first step in the second functional, once it is predicted to gain under 4 meV more in the first or 8 meV in the second, and that gain is counted. One that runs out of steps may have up to 50 meV left. The size correction (after Kumagai and Oba) uses a static permittivity of 11.2 to 13.3 by axis.", "The remaining notes are on the crystal's structure and ground state.", "Without spin–orbit coupling, a narrow gap in r²SCAN+rVV10 of a compound of Sb, Te, Hg or Tl can be too wide as well as too narrow."], "caution": "Some of these results are doubtful; see the notes after them.", "structure": {"cell": {"a": 12.623, "b": 7.278, "c": 6.87}, "sites": [["Hg", "4a", 0, 0.1774, 0], ["Cd", "8b", 0.1722, 0.3383, 0.4831], ["Se", "4a", 0, 0.1718, 0.6115], ["S", "8b", 0.1696, 0.3363, 0.114]], "relaxed_in": "r²SCAN+rVV10", "starting_structure": "a calculated one from the Alexandria database"}, "values": {"host_band_gap_eV": 1.39, "stable_charges": [4, 2, 0, -2], "further_charges_may_be_stable": true, "transition_levels": [{"charges": "+4/+2", "above_valence_band_eV": 0.05, "below_conduction_band_eV": 1.34}, {"charges": "+2/0", "above_valence_band_eV": 0.67, "below_conduction_band_eV": 0.73}, {"charges": "0/-2", "above_valence_band_eV": 0.86, "below_conduction_band_eV": 0.53}]}, "ground_state": {"method": "r²SCAN+rVV10", "program": "our DFT code", "energy_above_hull_meV_per_atom": 29, "magnetic_order": "none"}, "notes_on_the_results": {"notes": ["VASP then ran HSE06 on seven of the defect's structures and on the perfect cell, with the atoms held. Those are the states that were stable in r²SCAN or might become so, and the hybrid hasn't tested any other charge. The valence-band top is the perfect cell's highest level, moved by r²SCAN's step from its k-point to the true top, and the gap of 1.4 eV is HSE06's by our DFT code. These values leave out spin–orbit coupling, which narrows the ground state's gap by 0.03 eV.", "As the Fermi level rises through the gap, the defect's charge goes from +4 to +2, then 0, then −2. (+4/+2) lies 0.05 eV above the valence-band top and 1.34 eV below the conduction-band bottom. It takes more than one electron at once, and there the charge +3 lies at most 0.05 eV higher (which is what a free hole adds to the charge of +2), so the size of any negative U isn't known. (+2/0) lies 0.67 eV above the valence-band top and 0.73 eV below the conduction-band bottom. It takes more than one electron at once (negative U), and there the charge +1 lies 0.52 eV higher. (0/−2) lies 0.86 eV above the valence-band top and 0.53 eV below the conduction-band bottom. It takes more than one electron at once (negative U), and there the charge −1 lies 0.32 eV higher.", "Counting from the valence-band top, the study from r²SCAN+rVV10's energies, in the same gap, has (+2/0) at 0.51 eV; (0/−2) at 0.71 eV.", "At a charge of −2, its 3 nearest S (at first 2.53 Å away) move about 0.2 Å inwards, and its nearest Se (at first 2.64 Å away) moves about 0.4 Å inwards. At a charge of 0, one Se atom nearby moves 1.0 Å towards the site, and then has 1 S at 2.25 Å, 1 Hg at 2.68 Å and 1 Cd at 2.72 Å. At a charge of +2, one Se atom nearby moves 3.2 Å, into the empty site, and then has 3 S at 2.42 to 2.47 Å. At a charge of +4, one S atom nearby moves 2.3 Å, into the empty site, and then has 1 S at 2.10 Å and 1 Se at 2.13 Å, and 4 atoms have between them formed 1 S–S bond of 2.10 Å and 2 S–Se bonds of 2.13 to 2.27 Å.", "At a charge of 0 or above, the vacancy's holes can bond the anions around it in many ways. So further starting structures brought those anions together, or moved one towards the empty site. The most promising new structures, if any, were also relaxed in r²SCAN+rVV10, and count where it finds them clearly lower. A still lower one isn't ruled out. That near the valence-band top, and at so high a charge, (+4/+2) may not lie in the gap at all, given the error of the correction for the cell's size.", "At a charge of +2 it has in effect become Se on Cd's site beside a vacancy of Se. No barrier to that change was calculated, so a plain vacancy may persist, with other levels. Only the nearest neighbours are listed, so longer bonds may be left out."], "on_the_method": {"known_error": "This sort of defect wasn't checked systematically, but donors' levels deeper than 0.1 eV were 0.3 eV from measured ones on average, and anion vacancies' 0.5 eV."}}, "run_times": {"this_property": ["Our DFT code, r²SCAN single point, 2 runs (12 atoms): 14 s (36 k-points) and 27 s (120 k-points) on 4 vCPUs (AMD EPYC).", "Our DFT code, r²SCAN single point with band energies (12 atoms, 72 k-points, bands at 84 k-points): 18 s on 16 vCPUs (AMD EPYC).", "Our DFT code, r²SCAN single point with band energies (12 atoms, 72 k-points, bands at 4 k-points): 24 s on 4 vCPUs (AMD EPYC).", "Our DFT code, HSE06 single point (12 atoms, 60 k-points): 1.8 min on 16 vCPUs (AMD EPYC).", "Our DFT code, r²SCAN single point with band energies (12 atoms, 64 k-points, bands at 4 k-points): 17 s on 4 vCPUs (AMD EPYC).", "Our DFT code, r²SCAN DFPT Γ-point phonons, permittivity and Born charges with their ground state (12 atoms, 72 k-points, further k-points of its own for the field's response): 1.8 min on 16 vCPUs (AMD EPYC).", "pydefect, finite-size charge corrections, 54 runs: 2 to 3 s each on 4 vCPUs, summing to 1.9 min.", "Its runs, timed or not, include those on the perfect crystal, and the semilocal search for the defect's structures."]}}